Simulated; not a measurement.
{"formula": "ZrPt7Si2", "space_group": "I4/mmm", "property": "relaxed structure and formation energy", "method": {"name": "r²SCAN", "program": "our DFT code", "known_error": "On alloys and other crystals with few anions or none in our tests, it missed measured formation enthalpies by 0.05 eV per atom and volumes by 1.5% on average. Its competing phases and elements may have used any of our builds. Put on one zero, their energies agreed within 0.13 meV per atom in nine of ten, but about one magnetic run in fifty ended in another state."}, "notes": ["A learned potential took the relaxation's first steps, and DFT finished it. No distortion of lower symmetry was looked for, except any that an order of spins or orbitals brings, so the crystal may be unstable against one.", "The values with spin–orbit coupling rest on a further run, with no atom moved. All the others leave it out. In our tests on six compounds, our DFT code and VASP differed by 0.01 eV per atom on average in the coupling's effect on the formation energy.", "The hull is built from a list of measured and predicted phases of these elements, in the same method. Most of those were relaxed by a learned potential and then loosely by DFT, which in a few left the potential's cell as it was.", "In our tests the cohesive energies of 22 transition metals missed by 0.4 eV per atom on average, and a compound carries its elements' errors in proportion.", "The states at the Fermi level are averaged over about 0.1 eV.", "A label such as Pt1 counts that element's sites, in the structure's order.", "The formation energy is relative to ω-Zr (lower in r²SCAN than its usual form), fcc Pt and diamond Si.", "Our list of phases has no other structure of this formula, so none was compared."], "structure": {"cell": {"a": 3.991, "c": 19.793}, "sites": [["Zr", "2a", 0, 0, 0], ["Pt", "2b", 0, 0, 0.5], ["Pt", "4d", 0, 0.5, 0.25], ["Pt", "8g", 0, 0.5, 0.1038], ["Si", "4e", 0, 0, 0.3239]], "relaxed_in": "r²SCAN", "before_relaxation": {"source": "a guess, made by putting other elements into another crystal's structure, and relaxing or resizing it with learned potentials", "space_group": "I4/mmm", "cell": {"a": 3.989, "c": 19.844}, "sites": [["Zr", "2a", 0, 0, 0], ["Pt", "2b", 0, 0, 0.5], ["Pt", "4d", 0, 0.5, 0.25], ["Pt", "8g", 0, 0.5, 0.1038], ["Si", "4e", 0, 0, 0.3241]]}}, "values": {"formation_energy_eV_per_atom": -0.937, "energy_above_hull_meV_per_atom": 3, "cohesive_energy_eV_per_atom": 6.42, "band_gap_eV": 0.0, "states_at_fermi_level_per_eV_per_atom": 0.21, "unenhanced_sommerfeld_coefficient_mJ_per_K2_per_mol_of_atoms": 0.5, "density_g_per_cm3": 15.94, "volume_Å3_per_atom": 15.76, "magnetic_order": "none", "formation_energy_with_spin_orbit_eV_per_atom": -0.897, "band_gap_with_spin_orbit_eV": 0.0, "states_at_fermi_level_with_spin_orbit_per_eV_per_atom": 0.23, "dimensions_of_bonding": 3, "is_polar": false, "nearest_neighbours_Å": {"Pt–Si": 2.46, "Zr–Pt": 2.82}, "neighbours": {"Zr": "12 Pt (4 at 2.82 and 8 at 2.86 Å) [cuboctahedron]", "Pt1": "4 Zr at 2.82 Å and 8 Pt at 2.86 Å [cuboctahedron]", "Pt2": "4 Si at 2.47 Å and 6 Pt (4 at 2.82 and 2 at 2.89 Å)", "Pt3": "2 Si at 2.46 Å (109° apart), 7 Pt (4 at 2.82, 2 at 2.86 and 1 at 2.89 Å) and 2 Zr at 2.86 Å", "Si": "8 Pt (4 at 2.46 and 4 at 2.47 Å) [cube]"}, "shortest_distances_of_other_pairs_Å": {"Zr–Zr": 3.99, "Si–Si": 3.99}, "lowest_mixture_of_other_formulas": [{"formula": "ZrPt5Si", "space_group": "P4/mmm", "share_of_atoms": 0.7, "formation_energy_eV_per_atom": -1.013, "structure_is_by_analogy": true}, {"formula": "Pt2Si", "space_group": "I4/mmm", "share_of_atoms": 0.3, "formation_energy_eV_per_atom": -0.769, "structure_is_from": "the Materials Project"}], "energy_above_that_mixture_meV_per_atom": 3}, "notes_on_the_results": {"notes": ["The relaxed crystal is itself among the listed phases, one built by analogy with a form of YPt₇Si₂.", "No lower state came from starting with parallel spins.", "Its electrons could fill whole bands, but these overlap the next by at least 1.41 eV."]}, "run_times": {"relaxation_and_ground_state": ["The learned potential PET-MAD, first guess at the structure, which DFT may not use (10 atoms): 10 s on 4 vCPUs (Intel Xeon).", "Our DFT code, r²SCAN single point, 5 runs (10 atoms): from 6 s (243 k-points, light settings) to 14 s (675 k-points) on 4 vCPUs (AMD EPYC), summing to 55 s.", "Our DFT code, r²SCAN relaxation, 2 runs (10 atoms, 4 steps): 8 s (256 k-points) and 11 s (675 k-points) on 16 vCPUs (AMD EPYC).", "Our DFT code, r²SCAN single point with band energies (10 atoms, 288 k-points, bands at 157 k-points): 9 s on 16 vCPUs (AMD EPYC).", "Our DFT code, r²SCAN single point with density of states (10 atoms, 144 k-points, 1,152-point k-mesh for the density of states): 21 s on 4 vCPUs (AMD EPYC).", "Our DFT code, r²SCAN+SOC single point with density of states (10 atoms, 144 k-points, 1,152-point k-mesh for the density of states): 21 s on 16 vCPUs (AMD EPYC).", "Together these used 19 vCPU-minutes."]}}